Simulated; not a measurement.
{"formula": "Zr8ZnC4", "space_group": "I4/m", "property": "electric field gradients and quadrupole couplings", "method": {"name": "r²SCAN", "program": "dft", "known_error": "In our tests on 74 crystals, 83 quadrupole couplings of various elements lay typically 10% from the measured ones, and within 25% four times in five, though small ones can be far off."}, "notes": ["The gradients are for atoms at rest. Vzz is the tensor's principal value of largest size. A coupling is the size of eQVzz/h, for the isotope's tabulated quadrupole moment Q (Stone, IAEA, INDC(NDS)-0833, 2021). A site's number counts its element's sites in the structure's order."], "caution": "Some of these results are doubtful; see the notes after them.", "values": {"sites": {"Zr1": {"Vzz_1e21_V_per_m2": 15.5, "asymmetry": 0.81, "isotope": "91Zr", "quadrupole_coupling_size_MHz": 65.9, "highest_NQR_line_MHz": 18.0}, "Zr2": {"Vzz_1e21_V_per_m2": 3.09, "asymmetry": 0.47, "isotope": "91Zr", "quadrupole_coupling_size_MHz": 13.2, "highest_NQR_line_MHz": 3.79}, "Zn": {"Vzz_1e21_V_per_m2": 1.26, "asymmetry": 0.0, "Vzz_axis": "along c (towards a neighbouring Zn)", "isotope": "67Zn", "quadrupole_coupling_size_MHz": 3.71, "highest_NQR_line_MHz": 1.11}, "C": {"Vzz_1e21_V_per_m2": 0.52, "asymmetry": 0.03}}}, "structure": {"cell": {"a": 11.518, "c": 3.369}, "sites": [["Zr", "8h", 0.0425, 0.3411, 0], ["Zr", "8h", 0.3155, 0.3536, 0], ["Zn", "2a", 0, 0, 0], ["C", "8h", 0.1549, 0.6803, 0]], "relaxed_in": "r²SCAN", "starting_structure": "a calculated one from the Alexandria database"}, "ground_state": {"method": "r²SCAN", "program": "dft", "energy_above_hull_meV_per_atom": 91, "magnetic_order": "none"}, "notes_on_the_results": {"notes": ["At Zr1, Zr2 and C, a coarser mesh of k-points may change the gradient by up to a quarter, or by 0.04 × 10²¹ V/m² where it is small.", "Where the asymmetry is near 1, Vzz's sign and axis say little.", "The remaining notes are on the crystal's structure and ground state.", "The crystal's relaxation began in space group C2/m with 13 atoms in the primitive cell, and ended within 0.03 Å of the higher symmetry of space group I4/m."]}, "run_times": {"this_property": ["r²SCAN single point with electric field gradients, 2 runs (13 atoms): 15 s (480 k-points) and 17 s (960 k-points) on 16 vCPUs (AMD EPYC)."]}}